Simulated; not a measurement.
{"formula": "Sr4PdTi3O12", "space_group": "P-1", "property": "Seebeck coefficient against doping and temperature", "of": {"carriers": "holes"}, "method": {"name": "Boltzmann equation at a constant relaxation time, on r²SCAN's bands with spin–orbit coupling", "program": "The DFT code and BoltzTraP2 26.3.1", "known_error": "In our only tests with gaps over 1 eV in r²SCAN, on three oxides and TiCoSb, whose gaps reach 2.2 eV, it fell short of all 14 measured coefficients, typically by a third."}, "notes": ["Each mass is that of one parabolic band with as many holes and the same conductivity or Seebeck coefficient. Those are of the holes alone, and count the undoped crystal's own among them.", "While one sign of carrier conducts, the coefficient depends on how the relaxation time changes with energy, and not on its length. The second set of values has scattering in proportion to the density of states, which in doped crystals missed measurements by more, nearly always falling short, and sometimes had the wrong sign.", "Doping only moves the Fermi level in the static crystal's bands, which is crude at 10²¹ per cm³. Phonon drag and polarons are left out, and whether the crystal can be so doped or so heated isn't calculated.", "The remaining notes are on the crystal's structure and ground state.", "In our tests on compounds of Rh, Ir, Pd, Pt or Au with oxygen or a halogen, the gap in r²SCAN was typically 30 to 50% narrower than HSE06's, which may itself be too wide."], "caution": "Some of these results are doubtful; see the notes after them.", "structure": {"cell": {"a": 5.515, "b": 5.515, "c": 7.85, "alpha": 90, "beta": 90.06, "gamma": 90}, "sites": [["Sr", "2i", 0.0004, 0.4999, 0.7481], ["Sr", "2i", 0.4995, 0.9997, 0.2519], ["Pd", "1a", 0, 0, 0], ["Ti", "1b", 0, 0, 0.5], ["Ti", "1e", 0.5, 0.5, 0], ["Ti", "1h", 0.5, 0.5, 0.5], ["O", "2i", -0.0001, 0.9955, 0.2528], ["O", "2i", 0.2205, 0.2853, 0.002], ["O", "2i", 0.2339, 0.7337, 0.5018], ["O", "2i", 0.2663, 0.2339, 0.4982], ["O", "2i", 0.2853, 0.7795, 0.9979], ["O", "2i", 0.5, 0.4963, 0.7497]], "relaxed_in": "r²SCAN", "starting_structure": "a guess, made by putting other elements into another crystal's structure, and relaxing or resizing it with learned potentials"}, "values": {"net_doping_per_cm3": [1e+18, 1e+19, 1e+20, 1e+21], "seebeck_coefficient_microvolt_per_K": {"300 K": [753, 555, 355, 152], "600 K": [812, 614, 416, 218], "900 K": [136, 638, 454, 257]}, "seebeck_coefficient_with_scattering_by_density_of_states_microvolt_per_K": {"300 K": [732, 533, 333, 114], "600 K": [758, 566, 368, 165], "900 K": [-654, 369, 401, 206]}, "seebeck_coefficient_by_axis_microvolt_per_K": {"best conducting": {"300 K": [747, 548, 349, 142], "600 K": [796, 598, 399, 200], "900 K": [69, 617, 435, 238]}, "second": {"300 K": [746, 548, 348, 142], "600 K": [795, 597, 398, 199], "900 K": [66, 616, 435, 238]}, "third": {"300 K": [1014, 816, 614, 365], "600 K": [943, 744, 544, 327], "900 K": [610, 730, 535, 329]}}, "conductivity_over_relaxation_time_1e18_per_ohm_m_s": {"300 K": [0.0071, 0.071, 0.72, 8.2], "600 K": [0.0076, 0.076, 0.76, 7.7], "900 K": [0.013, 0.069, 0.68, 6.7]}, "conductivity_over_relaxation_time_by_axis_1e18_per_ohm_m_s": {"best conducting": {"300 K": [0.01, 0.1, 1.1, 12], "600 K": [0.01, 0.1, 1.0, 9.8], "900 K": [0.017, 0.084, 0.83, 7.9]}, "second": {"300 K": [0.01, 0.1, 1.1, 12], "600 K": [0.01, 0.1, 1.0, 9.8], "900 K": [0.017, 0.084, 0.83, 7.9]}, "third": {"300 K": [0.00051, 0.0051, 0.055, 1.1], "600 K": [0.0026, 0.026, 0.27, 3.3], "900 K": [0.005, 0.038, 0.39, 4.2]}}, "undoped_seebeck_coefficient_microvolt_per_K": {"600 K": -774, "900 K": -526}, "undoped_seebeck_coefficient_with_scattering_by_density_of_states_microvolt_per_K": {"600 K": -969, "900 K": -637}, "undoped_seebeck_coefficient_by_axis_microvolt_per_K": {"best conducting": {"600 K": -794, "900 K": -539}, "second": {"600 K": -794, "900 K": -540}, "third": {"600 K": 158, "900 K": -330}}, "undoped_conductivity_over_relaxation_time_1e18_per_ohm_m_s": {"600 K": 0.00033, "900 K": 0.021}, "undoped_conductivity_over_relaxation_time_by_axis_1e18_per_ohm_m_s": {"best conducting": {"600 K": 0.00049, "900 K": 0.03}, "second": {"600 K": 0.00049, "900 K": 0.03}, "third": {"600 K": 2.1e-05, "900 K": 0.0039}}, "undoped_carriers_of_each_sign_per_cm3": {"600 K": 4500000000000000.0, "900 K": 3.2e+17}, "fermi_level_below_the_valence_band_top_eV": {"300 K": [-0.17, -0.11, -0.05, 0.03], "600 K": [-0.38, -0.26, -0.14, -0.01], "900 K": [-0.6, -0.43, -0.25, -0.06]}, "conductivity_mass_in_electron_masses": {"300 K": [4.0, 4.0, 3.9, 3.4], "600 K": [3.7, 3.7, 3.7, 3.7], "900 K": [4.1, 4.1, 4.1, 4.2]}, "seebeck_mass_in_electron_masses": {"300 K": [7.5, 7.5, 7.3, 6.2], "600 K": [5.9, 5.9, 5.9, 5.6], "900 K": [5.3, 5.3, 5.3, 5.2]}, "highest_power_factor_over_relaxation_time_1e10_W_per_m_K2_s": {"300 K": 19, "600 K": 36, "900 K": 44}, "doping_at_that_power_factor_per_cm3": {"300 K": 1e+21, "600 K": 1e+21, "900 K": 1e+21}, "seebeck_coefficient_at_that_power_factor_microvolt_per_K": {"300 K": 156, "600 K": 218, "900 K": 257}, "gap_of_these_bands_eV": 1.16}, "ground_state": {"method": "r²SCAN", "program": "dft", "energy_above_hull_meV_per_atom": 0, "magnetic_order": "none"}, "notes_on_the_results": {"notes": ["The undoped crystal's own electrons and holes change the coefficient by 10 μV/K or more up to 10¹⁹ per cm³ at 900 K, and the second set's often at heavier doping and lower temperature too. Those values hang on the gap, and on giving electrons and holes the same relaxation time. r²SCAN usually makes a gap too narrow.", "The bands have a gap of 1.16 eV, against a gap of 1.16 eV without spin–orbit coupling.", "Within 0.3 eV of their top, the valence bands have maxima at the zone-boundary point k = (0.5, 0.5, −0.5) (one valley), at the zone-boundary point k = (0, 0, 0.5) (one valley, 0.04 eV lower), at the zone-boundary point k = (0, 0, 0.5) (one valley, 0.07 eV lower), at Γ (one valley, 0.08 eV lower) and further off at other points. Here k is in the reciprocal axes of the conventional cell. Valleys with a barrier of under 15 meV between them count as one. Where two bands cross, the interpolation can make the crossing look like a valley.", "The sums count the calculated bands' states within 1.2 eV of the band edges, with BoltzTraP2's limit on the Fermi function's argument (fd._FD_XMAX) set to 60. For the second set, our script finds the mean squared velocity at each energy in bins of 0.005 meV, on up to eight randomly shifted k-meshes.", "BoltzTraP2 interpolated the bands from 614 k-points that symmetry leaves distinct, and misses further points near the edges by about 2 meV. As a check, the sums were repeated with those further points in the interpolation, with other random shifts. That changes the given tables of Seebeck coefficients and conductivities by 2% or less, with a coefficient's size taken as at least 86 μV/K and at most 500.", "The undoped values hang on the gap, and the coefficient above all on the assumption that electrons and holes have the same relaxation time. At 600 K they hold only for a perfect crystal, since a real one's defects can outnumber so few carriers. At 300 K so few carriers cross the gap that they aren't given.", "The values without an axis are for grains of all orientations side by side. In so low a symmetry the axes are the conductivity's principal ones, which are found anew at each doping and temperature. It can conduct under 5% as well along the third as it does at best, so the coefficient there is of little use, and a few carriers of the other sign can set it.", "The highest power factor is sought among the dopings of 10¹⁷ to 10²¹ per cm³ that give the coefficient the carriers' own sign, and leave the Fermi level within 0.5 eV of the gap. At 600 and 900 K it is still rising at one of those limits.", "The remaining notes are on the crystal's structure and ground state.", "The crystal's structure is within 0.1 Å of space group P4/m."]}, "run_times": {"this_property": ["r²SCAN+SOC single point with band energies, 5 runs (20 atoms, 36 k-points): from 38 s (bands at 76 k-points) to 73 s (bands at 149 k-points) on 16 vCPUs, summing to 4.6 min.", "BoltzTraP2, band interpolation and Boltzmann transport, 2 runs (20 atoms, 15 bands): 17 s (646 irreducible k-points) and 19 s (614 irreducible k-points) on 4 vCPUs (AMD EPYC).", "BoltzTraP2, band interpolation and search for valleys (20 atoms, 15 bands, 614 irreducible k-points): 4 s on 4 vCPUs (AMD EPYC).", "Together these used 77 vCPU-minutes."]}}